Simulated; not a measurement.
{"formula": "Ba3SrO4", "space_group": "Pm-3m", "property": "dielectric response", "method": {"name": "r²SCAN perturbation theory, at 0 K", "program": "dft", "known_error": "In our tests against measurements, in r²SCAN, electronic permittivities of main-group and closed-shell compounds were typically 4% too high (65 crystals)."}, "notes": ["The indices and the reflectance, at normal incidence, hold well below the gap and above the vibrations, and the polarisability is by Clausius and Mossotti's relation.", "Tensors have x along a and y in the plane of a and b, and a Born tensor is that of the atom at its site's listed position, with a row for each direction of the field. An element's sites are numbered in the structure's order.", "The listed frequencies are harmonic, at Γ and transverse, with each degenerate set given once, and a negative one is imaginary. Stability away from Γ wasn't calculated.", "The remaining notes are on the crystal's structure and ground state.", "The gap in r²SCAN is typically 20 to 30% too narrow, by our tests."], "caution": "The crystal's structure or ground state is in some doubt; see the notes after the results.", "values": {"static_permittivity": null, "electronic_permittivity": 3.8, "ionic_permittivity": null, "refractive_index": 1.95, "principal_refractive_indices": [1.949, 1.949, 1.949], "birefringence": 0.0, "reflectance_below_the_gap": 0.104, "electronic_polarisability_Å3_per_formula_unit": 18.8, "static_permittivity_tensor": null, "electronic_permittivity_tensor": [[3.8, 0, 0], [0, 3.8, 0], [0, 0, 3.8]], "born_charges_e": [{"site": "Ba", "mean": 2.7, "tensor": [[2.76, 0, 0], [0, 2.68, 0], [0, 0, 2.68]]}, {"site": "Sr", "mean": 2.44}, {"site": "O1", "mean": -2.74}, {"site": "O2", "mean": -2.6, "tensor": [[-2.29, 0, 0], [0, -2.76, 0], [0, 0, -2.76]]}], "infrared_active_frequencies_cm-1": [-79, 89, 147, 152, 234], "permittivity_that_each_adds": null, "other_optical_frequencies_cm-1": [82, 193], "highest_polar_longitudinal_frequency_cm-1": 423}, "structure": {"cell": {"a": 5.462}, "sites": [["Ba", "3c", 0, 0.5, 0.5], ["Sr", "1a", 0, 0, 0], ["O", "1b", 0.5, 0.5, 0.5], ["O", "3d", 0.5, 0, 0]], "relaxed_in": "r²SCAN", "starting_structure": "a calculated one from the Materials Project"}, "ground_state": {"method": "r²SCAN", "program": "dft", "energy_above_hull_meV_per_atom": 36, "magnetic_order": "none"}, "notes_on_the_results": {"notes": ["The static permittivity is too unsure to count as a result. A vibration at Γ is imaginary, at 79i cm⁻¹, so in r²SCAN the crystal would distort, unless zero-point motion or heat holds it. The ions' response holds only at a minimum. Moving the atoms along the vibration at 79i cm⁻¹ would lower the space group to P4mm, R3m or Amm2, or further, depending on how its components are combined. From the electrons and the real vibrations alone, the static permittivity would be 20.3.", "The lowest optical vibration's kinetic energy is 78% O and 21% Sr, and the highest one's 90% O.", "By site, the lowest vibration's kinetic energy is 78% O2 and 21% Sr.", "The structure's symmetry forbids piezoelectricity.", "The remaining notes are on the crystal's structure and ground state.", "Another structure of this formula, one from Alexandria in space group Cmmm, lies 13 meV per atom below the crystal."]}, "run_times": {"this_property": ["r²SCAN DFPT Γ-point phonons, permittivity and Born charges with their ground state (8 atoms, 5×5×5 k-mesh, further k-points of its own for the field's response): 16 s on 16 vCPUs (AMD EPYC)."]}}